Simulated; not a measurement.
{"formula": "MnFe(BO3)2", "space_group": "P-1", "property": "band gap and magnetic moments under pressure", "method": {"name": "r²SCAN+U (U = 1.7 eV on Mn and 2.5 eV on Fe), from cells of slightly less and more volume with the shape and atoms relaxed, at 0 K", "program": "dft", "known_error": "In our tests of r²SCAN on nine mostly stiff crystals without moments, the gap's dE/d ln V was on average 1.0 eV from the measured one and its dE/dP 7 meV per GPa, though a soft crystal's error per GPa can be many times that, and those tests say nothing of a magnet's slopes."}, "notes": ["The remaining notes are on the crystal's structure and ground state.", "In our tests on oxides, the gap in r²SCAN with a U missed measured ones by 0.5 eV on average, and was about as often too wide as too narrow.", "r²SCAN+U can choose the wrong magnetic order, or give one to a crystal that really has none.", "With a U, an order of the d orbitals can distort a crystal far more than it really does."], "caution": "Some of these results are doubtful; see the notes after them.", "structure": {"cell": {"a": 4.577, "b": 4.613, "c": 5.45, "alpha": 89.64, "beta": 66.17, "gamma": 61.84}, "sites": [["Mn", "1a", 0, 0, 0], ["Fe", "1g", 0, 0.5, 0.5], ["B", "2i", 0.488, 0.7596, 0.2478], ["O", "2i", 0.1981, 0.0521, 0.2423], ["O", "2i", 0.2102, 0.236, 0.7552], ["O", "2i", 0.4762, 0.471, 0.2603]], "relaxed_in": "r²SCAN+U (U = 1.7 eV on Mn and 2.5 eV on Fe)", "starting_structure": "a calculated one from the Open Quantum Materials Database"}, "values": {"gap_slope_with_pressure_meV_per_GPa": null, "gap_slope_with_log_volume_eV": null, "least_direct_gap_slope_with_log_volume_eV": 1.88, "log_moment_slope_with_log_volume": 0.27, "hydrostatic_bulk_modulus_GPa": 168}, "ground_state": {"method": "r²SCAN+U", "program": "dft", "energy_above_hull_meV_per_atom": 10, "band_gap_eV": 0.72, "magnetic_order": "ferrimagnetic"}, "notes_on_the_results": {"notes": ["With 2% less and more volume (steps of 0.02 in ln V), and the shape and atoms relaxed, in the same magnetic order, the pressure changes by +3.54 and −3.17 GPa, which is a bulk modulus of 168 GPa. Each 1% of volume changes a by 0.18%, b by 0.24% and c by 0.43%, and the angles too.", "The r²SCAN+U gap changes by −29 meV when squeezed and by +20 meV when stretched. Those make no single slope. The squeezed side alone gives a dE/d ln V of 1.43 eV and the stretched side 1.00, and neither counts as a result.", "The least direct gap changes by −42 meV when squeezed and by +34 meV when stretched, so its dE/d ln V is 1.88 eV and its dE/dP is −11.2 meV per GPa.", "The integral of the spin density's size, which is 0.88 μB per atom, changes by −0.54% when squeezed and by +0.54% when stretched, so d ln m/d ln V is 0.27. The net moment doesn't change.", "The remaining notes are on the crystal's structure and ground state.", "The crystal's relaxation began in space group R-3 with 10 atoms in the primitive cell, and didn't keep that symmetry."]}, "run_times": {"this_property": ["r²SCAN+U relaxation in a fixed cell, 11 runs (10 atoms, 432 k-points, spin-polarised): from 20 s (1 step) to 36 s (5 steps) on 16 vCPUs (AMD EPYC), summing to 5.0 min.", "r²SCAN+U single point with band energies, 3 runs (10 atoms, 432 k-points, bands at 156 k-points, spin-polarised): 15 to 20 s each on 16 vCPUs (AMD EPYC), summing to 51 s.", "Together these used 94 vCPU-minutes."]}}